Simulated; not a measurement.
{"formula": "MnCo2", "space_group": "I4/mmm", "property": "electric field gradients and quadrupole couplings", "method": {"name": "r²SCAN", "program": "dft", "known_error": "In our tests on 74 crystals, none a known magnet or with a U, 83 quadrupole couplings lay typically 10% from the measured ones, but small ones can be far off, and in four salts with nearly degenerate d orbitals Fe's Mössbauer splittings were mostly 1.6 to 3 times too large."}, "notes": ["The gradients are for atoms at rest. Vzz is the tensor's principal value of largest size. A coupling is the size of eQVzz/h, for the isotope's tabulated quadrupole moment Q (Stone, IAEA, INDC(NDS)-0833, 2021).", "The gradients are those of the magnetic state, whose order, uneven filling of the orbitals or slight distortion can give a site a gradient or an asymmetry that the structure's symmetry forbids. Where it makes a site's atoms differ, the largest is given. An NQR line leaves out the hyperfine field of that order, which would split it.", "The remaining notes are on the crystal's structure and ground state.", "r²SCAN puts the magnetic metals Cr, Fe and Co too low in energy beside many of their compounds, so one that has been made can seem unstable, most of all where that element is among its competing phases.", "r²SCAN can give a metal moments that are too large, or that the real one lacks, and can choose the wrong order.", "r²SCAN's large moments on Mn made several metals' volumes over 5% too large in our tests."], "caution": "Some of these results are doubtful; see the notes after them.", "structure": {"cell": {"a": 2.853, "c": 8.674}, "sites": [["Mn", "2a", 0, 0, 0], ["Co", "4e", 0, 0, 0.3243]], "relaxed_in": "r²SCAN", "starting_structure": "a calculated one from the Alexandria database"}, "values": {"sites": {"Mn": {"Vzz_1e21_V_per_m2": 0.2, "asymmetry": 0.0, "isotope": "55Mn", "quadrupole_coupling_size_MHz": 1.58, "highest_NQR_line_MHz": 0.473}, "Co": {"Vzz_1e21_V_per_m2": -1.21, "asymmetry": 0.0, "Vzz_axis": "along c", "isotope": "59Co", "quadrupole_coupling_size_MHz": 12.3, "highest_NQR_line_MHz": 2.63}}}, "ground_state": {"method": "r²SCAN", "program": "dft", "energy_above_hull_meV_per_atom": 13, "magnetic_order": "ferromagnetic"}, "notes_on_the_results": {"notes": ["By Löwdin's projections, Co's d orbitals hold 7.75 electrons, and dxy + dx²−y² − (dxz + dyz)/2 − dz² is −0.06, with z along the axis of Vzz. These counts move charge from anions to cations, so they compare only between sites with like neighbours, and to about 0.03 electron. A positive imbalance makes Vzz more positive, but uneven p orbitals, which aren't counted, often outweigh it.", "At Mn, a coarser mesh of k-points may change the gradient by up to a quarter, or by 0.04 × 10²¹ V/m² where it is small.", "The remaining notes are on the crystal's structure and ground state.", "The crystal lies 13 meV per atom above another structure of this formula, one from our own calculations in space group Cmmm."]}, "run_times": {"this_property": ["r²SCAN single point with electric field gradients, 2 runs (3 atoms, spin-polarised): 32 s (11,979 k-points) and 64 s (30,375 k-points) on 16 vCPUs (AMD EPYC).", "r²SCAN single point (3 atoms, 6,561 k-points, spin-polarised): 67 s on 4 vCPUs (AMD EPYC).", "Together these used 30 vCPU-minutes."]}}